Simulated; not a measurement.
{"formula": "BiMn4Se8", "space_group": "R-3m", "property": "magnetic ground state among collinear orders", "method": {"name": "r²SCAN+rVV10", "program": "dft", "known_error": "On metals of V to Ni other than oxides and halides in our tests, it told rightly whether a magnet has a net moment or is an antiferromagnet in 82 of 96, made strong magnets' net moments 14% too large on average, and gave moments to 13 of 22 that have no magnetic order. Its competing phases and elements may have used any of our builds. Put on one zero, their energies agreed within 0.13 meV per atom in nine of ten, but about one magnetic run in fifty ended in another state."}, "notes": ["The moments are spins alone, and a site's is that within a sphere whose radius is about 0.4 of its atom's shortest bond.", "A label such as Mn1 counts that element's sites, in the structure's order.", "The values with spin–orbit coupling rest on a further run, with no atom moved and the spins started along c. All the others leave it out.", "The polarisation is averaged over about 0.1 eV.", "Without a U, r²SCAN+rVV10 can turn an insulating sulfide or selenide with moments into a metal, as r²SCAN did GaV₄S₈ in our tests, though most such metals had no gap in HSE06 either.", "r²SCAN+rVV10 can give a metal moments that are too large, or that the real one lacks, and can choose the wrong order."], "caution": "Some of these results are doubtful; see the notes after them.", "values": {"magnetic_order": "ferromagnetic", "kind_of_order_is_decided_in_this_method": true, "net_moment_μB_per_formula_unit": 15.0, "magnetisation_T": 0.56, "site_moments_μB": {"Bi": 0.15, "Mn1": 4.04, "Mn2": 3.68, "Se1": -0.19, "Se2": -0.1}, "spin_polarisation_at_fermi_level_percent": 100, "whole_band_gap_of_the_insulating_spin_eV": 1.34, "with_spin_orbit": {"sizes_of_spin_moments_μB": {"Bi": 0.15, "Mn": {"from": 3.68, "to": 3.98}, "Se": 0.13}, "net_spin_moment_μB_per_formula_unit": 14.92}, "without_it_on_the_same_k_points": {"sizes_of_spin_moments_μB": {"Bi": 0.15, "Mn": {"from": 3.68, "to": 4.02}, "Se": 0.12}, "net_spin_moment_μB_per_formula_unit": 15.0}, "list_of_orders": [{"order": "parallel spins", "energy_meV_per_magnetic_atom": 0}, {"order": "spins opposed in none of the Mn1–Mn2 pairs at 3.68 Å, none of the Mn2–Mn2 pairs at 3.68 Å and half of the Mn1–Mn2 pairs at 7.04 Å", "energy_meV_per_magnetic_atom": 12.7}, {"order": "spins opposed in none of the Mn1–Mn2 pairs at 3.68 Å, none of the Mn2–Mn2 pairs at 3.68 Å and all of the Mn1–Mn2 pairs at 7.04 Å", "energy_meV_per_magnetic_atom": 26}, {"order": "spins opposed in all of the Mn1–Mn2 pairs at 3.68 Å, none of the Mn2–Mn2 pairs at 3.68 Å and all of the Mn1–Mn2 pairs at 7.04 Å", "energy_meV_per_magnetic_atom": 61}]}, "structure": {"cell": {"a": 7.352, "c": 20.124}, "sites": [["Bi", "3a", 0, 0, 0], ["Mn", "3b", 0, 0, 0.5], ["Mn", "9d", 0.5, 0, 0.5], ["Se", "6c", 0, 0, 0.2346], ["Se", "18h", 0.1682, 0.8318, 0.0952]], "relaxed_in": "r²SCAN+rVV10", "starting_structure": "a calculated one from the Alexandria database"}, "ground_state": {"method": "r²SCAN+rVV10", "program": "dft", "energy_above_hull_meV_per_atom": 66}, "notes_on_the_results": {"notes": ["By their coarse meshes of k-points, the list's energies can be several meV off.", "This is the lowest state found from ten collinear starts. The list's distances and energies, per Mn, are from rougher runs with fewer k-points, on the structure relaxed from parallel spins. With the two compared states relaxed and with the full k-points, the best other state of short period (spins opposed in none of the Mn1–Mn2 pairs at 3.68 Å, none of Mn2–Mn2 at 3.68 Å and all of Mn1–Mn2 at 7.04 Å) lies 10.3 meV per Mn higher. An order that turns over less often, as with two layers up and two down, or unevenly, as with one spin in four, lies closer to parallel spins, at +8.2 meV per Mn with the full k-points, but isn't counted as the best other state. The list leaves out further states, from +39 up.", "The best other state, which lay at +26 meV per Mn in the rougher runs, has relaxed into a structure that differs from the ground state's by a strain of up to 2.7% and shifts of up to 0.05 Å. A start with parallel spins that is relaxed from there reaches no clearly lower form.", "The Mn ions lie on a symmetry axis and, by a rough count from the net moment, may have their d level partly filled, and no run started from a Jahn–Teller distortion that alternates from ion to ion. So r²SCAN+rVV10 could have missed a gap that needs such a distortion, or an order of the orbitals or charges.", "It is a half-metal, with its gap in the minority spin."]}}